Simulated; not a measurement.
{"formula": "HfSnSe3", "space_group": "Pnma", "property": "large polarons", "method": {"name": "r²SCAN+rVV10, by Fröhlich's model and Feynman's solution of it, from the band masses, the Born charges and the vibrations at Γ, with the response to a field in r²SCAN", "program": "dft", "known_error": "In our tests on six simple semiconductors and halides, the electrons' coupling lay within 20% of the value that follows from measurements in five (listed by Devreese, arXiv:cond-mat/0004497) and was half of it in CuCl (whose measured phonon we took from memory), and holes, edges of d or f bands and compounds of Pb, Bi or Po weren't tested."}, "notes": ["Spin–orbit coupling is left out. Where an edge is made of the levels of Hf or Sn or Se, other than s levels, it can change that carrier's mass severalfold, and the other values change with the mass.", "Masses are in electron masses, at the polar phonons' energy from each band edge, and α is the Fröhlich coupling. The model leaves out short-range forces, which can trap a carrier whatever its α.", "Here k is in the reciprocal vectors of the cell that is given."], "caution": "Some of these results are doubtful; see the notes after them.", "structure": {"cell": {"a": 9.642, "b": 3.829, "c": 14.541}, "sites": [["Hf", "4c", 0.1577, 0.25, 0.0504], ["Sn", "4c", 0.0502, 0.25, 0.6664], ["Se", "4c", 0.0175, 0.25, 0.8912], ["Se", "4c", 0.1723, 0.25, 0.4906], ["Se", "4c", 0.2646, 0.25, 0.218]], "relaxed_in": "r²SCAN+rVV10", "starting_structure": "a calculated one from the Alexandria database"}, "values": {"electron_frohlich_coupling": 1.75, "electron_polaron_binding_meV": 34, "electron_polaron_mass_m_e": 1.1, "hole_frohlich_coupling": 1.32, "hole_polaron_binding_meV": 26, "hole_polaron_mass_m_e": 0.72, "mean_longitudinal_polar_phonon_meV": 20}, "ground_state": {"method": "r²SCAN+rVV10", "program": "dft", "energy_above_hull_meV_per_atom": 1, "magnetic_order": "none"}, "notes_on_the_results": {"notes": ["ε∞ is 9.01 and ε₀ is 21.0, and 1/ε∞ − 1/ε₀, as a mean over directions, is 0.0616. The longitudinal polar modes that screen most lie between 7 and 27 meV. One mean stands for them only roughly.", "Electrons, at Γ: the conductivity mass is 0.59, and α uses ⟨√m⟩² = 1.1. Summed over the polar modes, α is 1.75, and with a mean phonon of 19 meV the length √(ħ/2mω) is 13.5 Å. The polaron is bound by 33.9 meV, and its mass is 1.1. With the band's anisotropy, the coupling is taken to add to the polaron's mass as α = 3.09 would in a round band. By direction and band, the masses run from about 0.20 to 5.6 or more, so one mass stands for them only roughly. At a point near k = (0.22, 0, 0) the conduction bands are within 0.02 eV of this edge, which a parabola with that conductivity mass wouldn't be, so the electrons' values are rough.", "Holes, at a point near k = (0.22, 0, 0): the conductivity mass is 0.56, and α uses ⟨√m⟩² = 0.61. Summed over the polar modes, α is 1.32, and with a mean phonon of 20 meV the length √(ħ/2mω) is 17.9 Å. The polaron is bound by 26.2 meV, and its mass is 0.72. By direction and band, the masses run from about 0.33 to 1.3 or more, so one mass stands for them only roughly.", "With so narrow a calculated gap, ε∞ and a light band's mass can be far off, and the polarons' values with them.", "The remaining notes are on the crystal's structure and ground state.", "At its size, the gap in r²SCAN+rVV10 is typically 20 to 40% too narrow, by our tests, and can be under half the real one."]}, "run_times": {"this_property": ["r²SCAN+rVV10 finite-difference Γ-point phonons with their ground state (20 atoms, 48 k-points): 2.6 min on 16 vCPUs (AMD EPYC).", "r²SCAN DFPT permittivity and Born charges with their ground state (20 atoms, 48 k-points, 240-point k-mesh for the density and further k-points of its own for the field's response): 19 min on 16 vCPUs (Intel Xeon).", "r²SCAN+rVV10 single point with band energies, 2 runs (20 atoms, 20 k-points): 19 s (bands at 56 k-points) and 23 s (bands at 99 k-points) on 16 vCPUs (AMD EPYC).", "r²SCAN+rVV10 single point with band energies (20 atoms, 20 k-points, bands at 1 k-point): 9 s on 4 vCPUs (AMD EPYC).", "Together these used 6.1 vCPU-hours."]}}